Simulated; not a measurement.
{"formula": "PbEuTeO6", "space_group": "P312", "property": "altermagnetism and spin splitting", "method": {"name": "r²SCAN", "program": "dft", "known_error": "Its classing of a given order agreed with a second analysis for all 137 antiferromagnets in our tests, so it is as sure as the calculated order and structure."}, "notes": ["These values belong to the calculated collinear order, which may well not be the real one, and another order would have others.", "In the calculated order, spins are opposed in all of the Eu–Eu pairs at 5.06 Å and in none at 5.52 Å. The real crystal's pattern can be another.", "The values leave out spin–orbit coupling.", "The remaining notes are on the crystal's structure and ground state.", "r²SCAN puts Eu's filled 4f levels too high, which narrows the gap of a compound of divalent Eu or closes it, and its volume can be 5% too small.", "Without a U, r²SCAN can turn an insulating oxide or halide with moments into a metal.", "r²SCAN can choose the wrong magnetic order in a metal."], "caution": "The crystal's structure or ground state is in some doubt; see the notes after the results.", "values": {"is_altermagnet": false, "largest_spin_moment_within_a_sphere_μB": 6.45}, "structure": {"cell": {"a": 5.523, "c": 5.064}, "sites": [["Pb", "1a", 0, 0, 0], ["Eu", "1d", "1/3", "2/3", 0.5], ["Te", "1e", "2/3", "1/3", 0], ["O", "6l", 0.3706, 0.0493, 0.7814]], "relaxed_in": "r²SCAN", "starting_structure": "a calculated one from the Alexandria database"}, "ground_state": {"method": "r²SCAN", "program": "dft", "energy_above_hull_meV_per_atom": 95, "magnetic_order": "antiferromagnetic", "kind_of_order_is_decided_in_this_method": false}, "notes_on_the_results": {"notes": ["It isn't an altermagnet, since a translation takes one spin's atoms to the other's, which makes the two spins' bands the same at every k-point. None of the orders that were searched is one.", "The remaining notes are on the crystal's structure and ground state.", "The magnetic order is undecided, since the lowest states are too close to rank with confidence."]}}